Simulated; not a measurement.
{"formula": "Ca2Si5N8", "space_group": "Cc", "property": "surface energy and band edges", "of": {"face": "(1 1 0)", "terminations": ["SiN (out of SiN2), with N at 0.39 Å beneath it as cut", "N (out of SiN2), with Si at 0.10 Å beneath it as cut"]}, "method": {"name": "r²SCAN on a slab, with HSE06 for the band edges that are marked so", "program": "dft", "known_error": "In our tests on ten faces, ionisation energies were on average 0.4 eV off in HSE06 and 0.8 in r²SCAN, and up to 1.1 and 1.7 too low (MgO), and seven faces' affinities 0.3 and 0.4 eV off on average, and up to 0.9 and 1.2; the surface energy is untested."}, "notes": ["The band edges are the crystal's own, and leave out the face's states in the gap, which either side may hold.", "The cut shares one plane's atoms unevenly between the two sides, and a face that ends in a whole plane can have very different values.", "The slab's two sides differ, so its energy and stress are their means, and any pair of numbers is in the order of the terminations.", "The slab is bare and stoichiometric. A learned potential (PET-OMat) chose its cut and starting positions, from which r²SCAN relaxed it, with its middle held. A reconstruction may have been missed.", "The remaining notes are on the crystal's structure and ground state.", "The gap in r²SCAN is typically 20 to 30% too narrow, by our tests."], "values": {"mean_surface_energy_J_per_m2": 1.83, "ionisation_energy_eV": [5.49, 5.45], "electron_affinity_eV": [1.69, 1.65], "ionisation_energy_hse06_eV": [6.03, 5.97], "electron_affinity_hse06_eV": [1.36, 1.3], "filled_surface_states_above_valence_top_eV": 0.29, "empty_surface_states_below_conduction_bottom_eV": 0.88, "mean_tensile_surface_stress_averaged_over_directions_N_per_m": 0.1, "outer_atoms_move_out_from_slab_middle_A": [{"N": 0.03, "Si": -0.35}, {"N": 0.01}]}, "structure": {"cell": {"a": 14.338, "b": 5.599, "c": 9.679, "beta": 111.99}, "sites": [["Ca", "4a", 0, 0.2361, 0], ["Ca", "4a", 0.1093, 0.2464, 0.6957], ["Si", "4a", 0.0571, 0.1941, 0.3511], ["Si", "4a", 0.2538, 0.0034, 0.061], ["Si", "4a", 0.2552, 0.2904, 0.3159], ["Si", "4a", 0.3549, 0.4977, 0.124], ["Si", "4a", 0.3618, 0.208, 0.866], ["N", "4a", 0.1283, 0.0098, 0.4944], ["N", "4a", 0.1306, 0.3437, 0.271], ["N", "4a", 0.2949, 0.258, 0.1677], ["N", "4a", 0.295, 0.017, 0.4138], ["N", "4a", 0.3027, 0.2476, 0.6737], ["N", "4a", 0.3331, 0.4859, 0.9329], ["N", "4a", 0.4803, 0.4968, 0.7155], ["N", "4a", 0.4861, 0.1395, 0.9275]], "relaxed_in": "r²SCAN", "starting_structure": "a calculated one from the Materials Project", "slab": {"atoms": 90, "thickness_A": 15.5, "surface_cell": {"a": 7.7, "b": 9.68, "gamma": 110.4}}}, "ground_state": {"method": "r²SCAN", "program": "dft", "energy_above_hull_meV_per_atom": 0, "magnetic_order": "none"}, "notes_on_the_results": {"notes": ["The cut breaks 7.2 Ca–N (2.35 to 2.86 Å) and 5.7 Si–N (1.73 to 1.78 Å) bonds per nm², besides 1.4 Ca–N (3.07 Å) contacts, for the two new faces together."]}, "run_times": {"this_property": ["The learned potential PET-OMat, first guess at the structure, which DFT may not use (30 atoms): 14 s on 4 vCPUs (Intel Xeon).", "The learned potential PET-OMat, screening and relaxations of candidate slabs, 5 runs: from 2.2 min (at most 128 atoms, 1 face) to 13 min (at most 128 atoms, 12 faces) on 16 vCPUs, summing to 28 min.", "r²SCAN single point, 18 runs: from 17 s (60 atoms, 4 k-points, cell with vacuum) to 9.4 min (150 atoms, 48 k-points, cell with vacuum) on 16 vCPUs (AMD EPYC), summing to 43 min.", "r²SCAN single point, 4 runs (30 atoms): from 29 s (36 k-points) to 42 s (45 k-points) on 4 vCPUs (AMD EPYC), summing to 2.3 min.", "r²SCAN relaxation in a fixed cell, 5 runs (cell with vacuum): from 36 s (60 atoms, 9 k-points, 7 steps) to 4.8 min (90 atoms, 35 k-points, 8 steps) on 16 vCPUs (AMD EPYC), summing to 8.6 min.", "HSE06 single point with band energies (30 atoms, 20 k-points, bands at 3 k-points): 49 s on 16 vCPUs (AMD EPYC).", "r²SCAN single point with band energies, 2 runs (30 atoms, bands at 1 k-point): 21 s (20 k-points) and 22 s (30 k-points) on 4 vCPUs (AMD EPYC).", "r²SCAN single point with band energies (90 atoms, 9 k-points, bands at 17 k-points, cell with vacuum): 1.7 min on 16 vCPUs (AMD EPYC).", "HSE06 single point, 2 runs (60 atoms, cell with vacuum): 10 min (4 k-points) and 26 min (12 k-points) on 16 vCPUs (AMD EPYC).", "Together these used 31 vCPU-hours.", "These runs were for 4 cuts of its faces together."]}}